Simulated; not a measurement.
{"formula": "Mg2Pd3O8", "space_group": "C2/m", "property": "lattice thermal conductivity", "of": {"temperature_K": 300}, "method": {"name": "the phonons' Boltzmann equation with three-phonon, four-phonon and isotope scattering, and wave-like tunnelling between branches, on forces from r²SCAN", "program": "The DFT code, phono3py 4.13 and FourPhonon 1.3, with our own scripts for the force constants", "known_error": "In our test of r²SCAN near 300 K on 44 crystals that are bonded in three dimensions, it lay typically 13% above single crystals' measured values and 50% above polycrystals', and one in ten was off by a factor of 2."}, "notes": ["The conductivity is a mean over directions, for the perfect lattice as it is at 0 K, whether or not that survives to this temperature.", "The force constants were fitted to the forces in 108 randomly displaced supercells, with Born charges found by perturbation theory with r²SCAN.", "The strongest bonds set the cubic forces' share, which says little of a loosely held atom.", "The carriers' medians are weighted by the heat that each mode carries, and that of the free path needn't be the product of the other two. These medians follow whichever modes still carry the heat, so more scattering can raise them.", "The carriers' speed along a direction is only its part that way, and the figures that name no direction are of the mean.", "Branches are counted from the lowest at each wavevector.", "The phonons' mesh has 630 wavevectors, and a listed mode's share of the heat is that of all its equivalent wavevectors together. The modes nearest Γ also stand for the longer waves that the mesh misses, so their shares, and those of the lowest frequencies, depend on the mesh.", "Tunnelling between branches is in the conductivity, and is left out of the shares of the heat and of the medians.", "The grains' walls are taken to scatter every phonon. The values by axis within one grain include tunnelling.", "The crystal is taken as perfectly ordered, and any mixing of its elements on one kind of site, as in a solid solution, would usually lower the conductivity, and greatly if their masses differ widely.", "An element's sites are numbered in the order in which the structure lists them.", "Wavevectors q are in the reciprocal axes of the conventional cell.", "The remaining notes are on the crystal's structure and ground state.", "In our tests on compounds of Rh, Ir, Pd, Pt or Au with oxygen or a halogen, the gap in r²SCAN was typically 30 to 50% narrower than HSE06's, which may itself be too wide."], "values": {"conductivity_W_per_m_K": 30, "conductivity_by_axis_W_per_m_K": {"a": 14, "b": 35, "c": 40}, "isotopically_pure_conductivity_W_per_m_K": 31, "conductivity_in_100_nm_grains_W_per_m_K": 14, "conductivity_by_axis_within_one_100_nm_grain_W_per_m_K": {"a": 6.1, "b": 18, "c": 18}, "frequency_below_which_heat_is_carried_in_100_nm_grains_cm-1": {"50%": 111, "90%": 227}, "percent_of_heat_by_the_lowest_three_branches_in_100_nm_grains": 64, "lattice_thermal_diffusivity_mm2_per_s": 11, "isochoric_heat_capacity_MJ_per_m3_K": 2.65, "heat_carriers": {"median_free_path_nm": 110, "median_speed_km_per_s": 3.6, "median_lifetime_ps": 26, "percent_of_heat_capacity_that_carries_half_the_heat": 1.2}, "heat_carriers_along_the_best_direction": {"median_speed_km_per_s": 3.1, "median_lifetime_ps": 28, "percent_of_heat_capacity_that_carries_half_the_heat": 0.68}, "heat_carriers_along_the_worst_direction": {"median_speed_km_per_s": 2.4, "median_lifetime_ps": 44, "percent_of_heat_capacity_that_carries_half_the_heat": 0.26}, "frequency_below_which_heat_is_carried_cm-1": {"50%": 75, "90%": 180}, "percent_of_heat_by_frequency_cm-1": {"0 to 25": 3, "25 to 50": 23, "50 to 75": 23, "75 to 100": 15, "100 to 125": 12, "125 to 150": 6, "150 to 175": 7, "175 to 200": 4, "200 to 225": 2, "over 225": 5}, "percent_of_heat_by_branch": {"1": 21, "2": 32, "3": 27, "4": 5, "5": 6, "6": 2, "7 to 39": 7}, "modes_that_carry_the_most_heat": [{"branch": 3, "at": "q = (0, 0, 1/9)", "equivalent_wavevectors": 2, "frequency_cm-1": 49, "speed_km_per_s": 6.7, "lifetime_ps": 130, "percent_of_heat": 3.1}, {"branch": 3, "at": "q = (0, 1/7, 0)", "equivalent_wavevectors": 2, "frequency_cm-1": 56, "speed_km_per_s": 6.9, "lifetime_ps": 90, "percent_of_heat": 2.7}, {"branch": 3, "at": "q = (0, 1/7, 1/9)", "equivalent_wavevectors": 4, "frequency_cm-1": 73, "speed_km_per_s": 6.6, "lifetime_ps": 44, "percent_of_heat": 1.9}, {"branch": 2, "at": "q = (0, 1/7, 1/9)", "equivalent_wavevectors": 4, "frequency_cm-1": 41, "speed_km_per_s": 3.8, "lifetime_ps": 130, "percent_of_heat": 1.9}, {"branch": 3, "at": "q = (1/5, 0, 0)", "equivalent_wavevectors": 2, "frequency_cm-1": 41, "speed_km_per_s": 6.0, "lifetime_ps": 100, "percent_of_heat": 1.8}, {"branch": 1, "at": "q = (0, 0, 1/9)", "equivalent_wavevectors": 2, "frequency_cm-1": 23, "speed_km_per_s": 3.6, "lifetime_ps": 260, "percent_of_heat": 1.8}, {"branch": 2, "at": "q = (0, 1/7, 0)", "equivalent_wavevectors": 2, "frequency_cm-1": 29, "speed_km_per_s": 3.7, "lifetime_ps": 200, "percent_of_heat": 1.7}, {"branch": 2, "at": "q = (1/5, 1/7, −1/9)", "equivalent_wavevectors": 4, "frequency_cm-1": 42, "speed_km_per_s": 3.7, "lifetime_ps": 130, "percent_of_heat": 1.7}], "heat_capacity_weighted_anharmonic_linewidth_percent_of_frequency": 0.83, "cubic_forces_at_classical_thermal_displacements_percent_of_harmonic": 14, "four_phonon_percent_of_heat_carrying_phonons_scattering": 3, "tunnelling_percent_of_conductivity": 1}, "structure": {"cell": {"a": 9.783, "b": 5.93, "c": 5.168, "beta": 101.35}, "sites": [["Mg", "4i", 0.294, 0, 0.9124], ["Pd", "2a", 0, 0, 0], ["Pd", "4h", 0, 0.252, 0.5], ["O", "4i", 0.1061, 0, 0.3696], ["O", "4i", 0.3928, 0, 0.6151], ["O", "8j", 0.122, 0.228, 0.8628]], "relaxed_in": "r²SCAN", "starting_structure": "a calculated one from the Alexandria database"}, "ground_state": {"method": "r²SCAN", "program": "dft", "energy_above_hull_meV_per_atom": 32, "magnetic_order": "none"}, "notes_on_the_results": {"notes": ["The conductivity would be 4% higher without four-phonon scattering, and 1% lower in the relaxation-time approximation.", "Our own correction for the longest sound waves, which phono3py's mesh samples poorly, gives 13% of the conductivity.", "By the fitted force constants, the lowest optical mode at Γ is 183 cm⁻¹, with 58% of its kinetic energy on Pd (41% on Pd1 and 17% on Pd2) and 38% on O (27% on O2); and the lowest mode of the waves that double the cell, at the zone-boundary point q = (1, 0, 0), is 46 cm⁻¹, moving the atoms mostly along c, with 68% of its kinetic energy on Pd (46% on Pd2 and 23% on Pd1) and 24% on O. A mode can be low because its atoms are heavy, so these shares needn't show which atom is held most loosely.", "A separate calculation of its harmonic spectrum, by frozen waves, found no imaginary mode at its own wavevectors."]}, "run_times": {"this_property": ["Drawing of randomly displaced supercells: 2 s on 4 vCPUs (AMD EPYC).", "r²SCAN single point, 108 runs: from 7 s (52 atoms, 9 k-points) to 24 s (65 atoms, 16 k-points) on 16 vCPUs (AMD EPYC), summing to 23 min.", "r²SCAN single point, 4 runs (39 atoms): from 18 s (12 k-points) to 25 s (16 k-points) on 4 vCPUs (AMD EPYC), summing to 86 s.", "r²SCAN DFPT permittivity and Born charges with their ground state (13 atoms, 120 k-points, further k-points of its own for the field's response): 26 s on 16 vCPUs (AMD EPYC).", "phono3py and FourPhonon, phonon Boltzmann transport with three-phonon scattering and randomly sampled four-phonon processes, after a fit of force constants to given forces (13 atoms, 630 three-phonon q-points): 6.8 min on 16 vCPUs (AMD EPYC).", "Together these used 8.2 vCPU-hours."]}}